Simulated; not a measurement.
{"formula": "Sc7Ir2Te2", "space_group": "Imm2", "property": "electric field gradients and quadrupole couplings", "method": {"name": "r²SCAN", "program": "dft", "known_error": "These runs use's own PAW data, which differ from the ground state's."}, "notes": ["The gradients are for atoms at rest. Vzz is the tensor's principal value of largest size. A coupling is the size of eQVzz/h, for the isotope's tabulated quadrupole moment Q (Stone, IAEA, INDC(NDS)-0833, 2021). A site's number counts its element's sites in the structure's order.", "Spin–orbit coupling is left out, which can move the gradients at and beside Ir and Te. In our tests it moved some heavy elements' by next to nothing, and Bi's in Bi₂Se₃ by over half."], "caution": "Some of these results are doubtful; see the notes after them.", "structure": {"cell": {"a": 3.781, "b": 14.469, "c": 8.878}, "sites": [["Sc", "2a", 0, 0, 0], ["Sc", "4d", 0, 0.1334, 0.4156], ["Sc", "4d", 0, 0.3123, 0.6353], ["Sc", "4d", 0, 0.3553, 0.2708], ["Ir", "4d", 0, 0.2342, 0.938], ["Te", "2a", 0, 0, 0.6625], ["Te", "2b", 0, 0.5, 0.7623]], "relaxed_in": "r²SCAN", "starting_structure": "a calculated one, made by putting other elements into a structure from the Materials Project or the Crystallography Open Database and relaxing it with the learned potential PET-OMat"}, "values": {"sites": {"Sc1": {"Vzz_1e21_V_per_m2": 1.6, "asymmetry": 0.13, "isotope": "45Sc", "quadrupole_coupling_size_MHz": 8.5, "highest_NQR_line_MHz": 1.82}, "Sc2": {"Vzz_1e21_V_per_m2": 3.12, "asymmetry": 0.29, "isotope": "45Sc", "quadrupole_coupling_size_MHz": 16.6, "highest_NQR_line_MHz": 3.52}, "Sc3": {"Vzz_1e21_V_per_m2": 2.85, "asymmetry": 0.52, "isotope": "45Sc", "quadrupole_coupling_size_MHz": 15.1, "highest_NQR_line_MHz": 3.15}, "Sc4": {"Vzz_1e21_V_per_m2": 1.32, "asymmetry": 0.23, "isotope": "45Sc", "quadrupole_coupling_size_MHz": 7.04, "highest_NQR_line_MHz": 1.5}, "Ir": {"Vzz_1e21_V_per_m2": 33.1, "asymmetry": 0.55, "Vzz_axis": "along a", "isotope": "191Ir", "quadrupole_coupling_size_MHz": 654, "highest_NQR_line_MHz": 343}, "Te1": {"Vzz_1e21_V_per_m2": -8.42, "asymmetry": 0.22}, "Te2": {"Vzz_1e21_V_per_m2": -2.29, "asymmetry": 0.83}}}, "ground_state": {"method": "r²SCAN", "program": "dft", "energy_above_hull_meV_per_atom": 6, "magnetic_order": "none"}, "notes_on_the_results": {"notes": ["By Löwdin's projections in the DFT code, Ir's d orbitals hold 8.14 electrons, and dxy + dx²−y² − (dxz + dyz)/2 − dz² is +0.01, with z along the axis of Vzz. These counts move charge from anions to cations, so they compare only between sites with like neighbours, and to about 0.03 electron. A positive imbalance makes Vzz more positive, but uneven p orbitals, which aren't counted, often outweigh it.", "The gradient at Ir is less sure than the known error says.", "At Sc1, Sc2, Sc3, Sc4, Te1 and Te2, a coarser mesh of k-points may change the gradient by up to a quarter, or by 0.04 × 10²¹ V/m² where it is small.", "Where the asymmetry is near 1, Vzz's sign and axis say little."]}, "run_times": {"this_property": ["r²SCAN single point with electric field gradients (11 atoms, 864 k-points): 5.6 min on 4 vCPUs (Intel Xeon).", "r²SCAN single point with electric field gradients on a coarser k-mesh as a check (11 atoms, 432 k-points): 60 s on 4 vCPUs (Intel Xeon).", "r²SCAN single point (11 atoms, 432 k-points): 23 s on 16 vCPUs (AMD EPYC).", "Together these used 33 vCPU-minutes."]}}